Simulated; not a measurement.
{"formula": "Li3VSe2S2", "space_group": "Cmm2", "property": "orbital make-up of the electronic states", "method": {"name": "r²SCAN+rVV10, with Löwdin's projections of the states", "program": "our DFT code", "known_error": "In our tests on 61 crystals, our DFT code and VASP agreed within 0.05 eV on a centre and 1 point on a share nine times in ten, but another choice of orbitals often changes a share by 10 to 60% of itself, and typically moves a centre by 0.1 eV, or by 0.3 for an early metal's d and 0.7 for a metal's p."}, "notes": ["Our DFT code projects the states on free atoms' orbitals, made orthogonal by Löwdin's method, and our own script averages over energy, so counts and shares are approximate.", "A shell's centre is the mean energy of the middle 80% of its filled states, over all its element's atoms, and its marks are the means around their 10% and 90% points. Its count includes its share of the bonds, so a formally empty shell has one too.", "Energies are from the valence-band top, and states are counted down to −17 eV. A shell may have gaps between its marks, so its centre is a mean and needn't be a level. Weight in a distant band can pull a mark far out, and the centre too.", "The shares of the highest filled and the lowest empty state are means over any states that are degenerate with them. Those within 0.3 eV can differ, since a flatter band nearby can outweigh that state.", "The rest of the states lies in shells that aren't named, such as most elements' outer s, or in no orbital, as between the atoms. Most metals' empty p shells aren't projected on, so their neighbours' counts and shares take in part of that weight.", "These states are calculated without spin–orbit coupling, which would split Se 4p.", "The remaining notes are on the crystal's structure and ground state.", "The gap in r²SCAN+rVV10 is typically 20 to 30% too narrow, by our tests."], "structure": {"cell": {"a": 8.171, "b": 8.722, "c": 5.976}, "sites": [["Li", "2a", 0, 0, 0], ["Li", "4c", 0.25, 0.25, 0.4859], ["V", "2a", 0, 0, 0.4919], ["Se", "4d", 0.229, 0, 0.7103], ["S", "4e", 0, 0.2003, 0.2827]], "relaxed_in": "r²SCAN+rVV10", "starting_structure": "a calculated one from the Open Quantum Materials Database"}, "values": {"filled_shells": {"V 3d": {"electrons_per_atom": 3.8, "centre_eV": -2.06, "lower_mark_eV": null, "upper_mark_eV": -1.5}, "Se 4p": {"electrons_per_atom": 4.7, "centre_eV": -1.33, "lower_mark_eV": -2.4, "upper_mark_eV": -0.3}, "S 3p": {"electrons_per_atom": 4.8, "centre_eV": -1.87, "lower_mark_eV": -2.6, "upper_mark_eV": -0.5}}, "shares_within_0.3_eV_of_the_valence_band_top_percent": {"Se 4p": 67, "S 3p": 31, "V 3d": 1, "the rest": 2}, "shares_within_0.3_eV_of_the_conduction_band_bottom_percent": {"V 3d": 70, "Se 4p": 12, "S 3p": 12, "the rest": 6}, "shares_of_the_highest_filled_state_percent": {"Se 4p": 79, "S 3p": 20, "the rest": 1}, "shares_of_the_lowest_empty_state_percent": {"V 3d": 74, "S 3p": 10, "Se 4p": 10, "the rest": 6}}, "ground_state": {"method": "r²SCAN+rVV10", "program": "our DFT code", "energy_above_hull_meV_per_atom": 75, "magnetic_order": "none"}, "notes_on_the_results": {"notes": ["Part of V 3d lies far down, among the s bands, which pull its lower mark down to −4.6 eV, so that isn't given as a value."]}, "run_times": {"this_property": ["Our DFT code, r²SCAN+rVV10 single point with density of states (8 atoms, 5×5×5 k-mesh, 10×10×10 k-mesh for the density of states): 21 s on 16 vCPUs (Intel Xeon)."]}}